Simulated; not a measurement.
{"material": "amorphous SiO₂/largely crystalline HfO₂ with an oxide layer of 50% Ba and 50% Sr", "family": "dipole layers between amorphous silica and largely crystalline hafnia", "design": {"dopant": "Ba", "codopant": "Sr", "share": 50}, "added_cations_1e14_per_cm2": {"Ba": 3.63, "Sr": 3.63}, "method": "Learned potentials made this structure. NEP89 quenched the two films, and PET-MAD relaxed them, and then, with every mass set to 25 u, melted the middle of the stack at 5000 K, held it at 3200 K for 4.5 ps, cooled it to 1400 K in 9 ps and then to 100 K, and relaxed it. r²SCAN at 500 eV (PAW, Γ point, dipole correction) then relaxed it for up to 12 steps, towards 0.12 eV/Å. Atoms tagged 0 stayed where the potentials put them, and those tagged 2 moved as one body. The undoped stacks' and crystalline oxides' values were calculated beforehand in the DFT code, with the same PAW files. A threshold shift is the vacuum step of a blank, which is the same stack with a layer of HfO₂, less this stack's.", "check_against_measurements": "This method missed its check: for six elements, differences between mean shifts were 0.32 V off, where 0.25 was allowed and predicting no change gives 0.44. That supports a large change's direction, and not its size. The other quantities are unchecked. No measured shift was compared for Ba. Measured with Sr alone, in other stacks: the most negative of five caps of unknown dose (Kirsch et al., Applied Physics Letters, 2008), whose shifts were 0.25 to 0.6 V in size (Sivasubramani et al., VLSI Symposium 2007).", "limits": "There is no silicon channel, gate metal or fixed charge, and the layer was put at the interface by hand. The potentials have no explicit long-range electrostatics. PET-MAD's energies favour large dipoles more than r²SCAN's do, so it probably exaggerates differences between layers. The slab's free faces can set its gap. The melt's height is fixed by an assumed volume for each oxide, which the added thickness mostly repeats.", "note": "This is one small glass. Its step scatters from glass to glass by 0.6 to 1.2 V, depending on the layer, so only the mean of many is a prediction. A state's shares are as the DFT code divides it among the atoms, and another division would give other shares.", "zero_of_the_shifts": "The blank only adds HfO₂ to HfO₂, which should shift nothing, yet its vacuum step lies 0.26 ± 0.05 V from that of the stack with no layer, for an unknown cause. So the zero of these shifts is unsure by about that much, and those from the blank were mostly more negative than the measured ones.", "threshold_shift_of_all_cells_V": {"mean": -1.174, "standard_error": 0.09, "cells": 127, "mean_from_the_stack_with_no_layer": -0.912}, "r2SCAN": {"vacuum_step_hafnia_less_silica_eV": -0.321, "slab_gap_eV": 3.953, "highest_filled_state_shares": {"O": 0.94, "Si": 0.01, "Hf": 0.03, "Ba": 0.02, "Sr": 0.01}, "lowest_empty_state_shares": {"O": 0.64, "Si": 0.23, "Hf": 0.01, "Ba": 0.06, "Sr": 0.06}, "threshold_shift_V": -0.824, "largest_force_left_eV_per_angstrom": 0.168, "dopants": {"Ba": {"effective_coordination_number": 5.48, "oxygen_bond_angstrom": 2.728, "share_of_its_oxygens_on_Si": 0.55, "share_of_its_oxygens_on_Hf": 0.68}, "Sr": {"effective_coordination_number": 4.56, "oxygen_bond_angstrom": 2.473, "share_of_its_oxygens_on_Si": 0.75, "share_of_its_oxygens_on_Hf": 0.38}}, "Si_O_Si_bridges": 40, "oxygens_on_one_Si": 16, "O_O_bonds": 0}, "structure_from_the_learned_potentials": {"cell_angstrom": [10.5, 10.5, 29.0], "elements": "O O O O O O O O O Si O O Si Si O Si Si Si O O O O O O O Si O O O O O Si O O O O O O O O O O Si Si Si O Si O O O Si O O O Si Si O O Si Si Si O Si O Si Si O O Si O Si Si O Hf O O Hf Hf Hf O O Hf Hf O O O O Hf O O O O Hf Hf Hf Hf Hf O O O O Hf Hf O O O Hf O Hf O O O Hf Hf O O Hf O O Hf O Hf O O O Hf Hf O O O O O O Hf O O O O O O O O O O Ba Sr Ba O Sr O O Ba Sr O Sr O Ba O O O", "tags": "0110111011010100010100100010011100100001110011011111110100010000010011112111221212211112112211111122211222221222112122222212122111112212221211111111111111111111", "positions_angstrom": [[2.528, 2.356, 7.564], [4.488, 10.21, 14.712], [5.081, 6.933, 15.407], [9.384, 2.866, 5.291], [3.957, 2.507, 12.853], [1.947, 6.208, 10.587], [0.733, 1.024, 12.275], [5.701, 1.542, 7.949], [5.406, 2.02, 10.576], [4.022, 9.349, 10.951], [9.777, 0.232, 5.56], [4.447, 8.768, 12.447], [1.121, 2.605, 8.338], [1.419, 6.433, 14.284], [4.651, 5.591, 5.021], [5.046, 5.304, 8.175], [5.757, 1.38, 6.336], [9.367, 9.156, 9.517], [10.267, 6.33, 7.376], [2.228, 7.607, 13.558], [6.161, 8.542, 7.678], [0.676, 4.146, 8.181], [6.65, 8.73, 13.933], [8.3, 8.687, 6.009], [2.06, 7.514, 8.162], [2.782, 2.344, 5.945], [2.653, 8.707, 10.422], [6.246, 7.569, 5.235], [6.214, 5.723, 7.143], [0.05, 8.078, 9.913], [9.608, 10.477, 10.439], [1.672, 7.525, 9.789], [2.756, 3.814, 5.257], [6.211, 10.37, 5.862], [9.617, 2.619, 11.013], [10.495, 1.789, 7.496], [9.468, 9.701, 8.015], [2.093, 6.323, 5.852], [4.251, 1.66, 5.723], [5.329, 9.104, 10.047], [1.152, 1.837, 9.763], [7.852, 8.321, 9.723], [6.706, 8.83, 6.181], [8.045, 3.649, 5.877], [5.417, 9.698, 13.496], [7.588, 2.79, 9.441], [3.29, 5.213, 5.84], [3.407, 1.632, 16.274], [1.342, 6.656, 15.898], [5.408, 6.605, 9.287], [4.686, 1.481, 11.9], [5.337, 4.006, 9.043], [6.299, 6.206, 13.187], [1.172, 2.775, 16.768], [1.117, 7.121, 6.89], [8.485, 3.649, 10.5], [1.428, 1.684, 5.296], [7.371, 4.934, 5.049], [9.78, 4.975, 8.142], [0.046, 1.299, 10.87], [6.162, 5.963, 5.538], [6.855, 2.518, 5.9], [9.676, 9.382, 6.444], [8.59, 4.231, 7.317], [10.389, 1.69, 5.864], [6.229, 8.067, 9.19], [3.717, 4.89, 7.37], [0.492, 8.458, 6.199], [6.387, 7.123, 14.522], [9.169, 4.967, 9.668], [6.009, 2.545, 9.207], [1.839, 1.293, 16.593], [3.464, 9.08, 23.979], [9.706, 6.517, 15.993], [4.915, 8.404, 18.863], [6.749, 2.759, 19.799], [1.715, 2.679, 23.549], [1.716, 7.928, 23.546], [10.337, 3.91, 17.845], [6.967, 6.639, 23.915], [6.469, 9.783, 16.673], [3.464, 5.264, 22.448], [5.215, 7.927, 23.547], [0.028, 0.181, 20.258], [10.416, 5.391, 20.395], [10.278, 6.543, 13.98], [7.001, 5.407, 20.324], [10.468, 0.014, 22.448], [8.711, 5.445, 18.138], [7.301, 7.853, 19.455], [10.463, 3.829, 23.972], [5.214, 9.394, 22.159], [1.787, 1.508, 19.857], [4.966, 1.707, 19.91], [5.342, 6.698, 19.764], [0.143, 9.28, 18.58], [6.974, 4.082, 18.342], [5.476, 5.481, 18.224], [10.466, 6.64, 23.915], [3.466, 1.389, 23.921], [1.716, 4.143, 22.157], [6.584, 9.564, 18.65], [5.498, 1.095, 16.218], [8.717, 9.398, 22.155], [1.717, 1.417, 21.967], [8.718, 6.669, 21.961], [8.715, 2.677, 23.542], [10.466, 9.081, 23.973], [8.739, 1.479, 19.676], [6.962, 3.828, 23.968], [5.212, 1.415, 21.961], [6.966, 1.388, 23.912], [8.736, 6.526, 19.88], [1.554, 6.546, 19.756], [5.215, 6.666, 21.964], [1.559, 0.453, 18.006], [5.213, 2.678, 23.542], [8.714, 4.146, 22.154], [8.721, 1.418, 21.959], [10.464, 5.263, 22.447], [1.718, 6.665, 21.964], [6.965, 0.012, 22.446], [6.959, 0.245, 20.306], [3.465, 3.83, 23.975], [9.826, 8.338, 16.98], [6.964, 5.263, 22.447], [3.465, 0.012, 22.452], [10.219, 7.887, 19.896], [8.727, 10.445, 18.346], [1.847, 8.173, 18.626], [7.043, 1.418, 15.07], [3.441, 0.337, 20.395], [1.718, 9.392, 22.155], [8.716, 7.93, 23.543], [8.592, 2.756, 18.042], [3.465, 6.638, 23.919], [10.465, 1.388, 23.919], [5.213, 4.144, 22.152], [3.463, 5.924, 20.215], [6.966, 9.079, 23.972], [5.279, 0.718, 18.256], [3.331, 2.746, 19.404], [0.106, 2.63, 19.524], [1.3, 5.247, 18.251], [8.619, 6.671, 11.981], [8.594, 10.186, 15.721], [3.482, 4.424, 16.97], [7.823, 4.283, 11.788], [2.1, 9.907, 13.394], [2.134, 5.027, 13.895], [9.71, 4.517, 15.972], [7.428, 3.795, 14.389], [1.692, 2.735, 13.793], [5.923, 3.125, 16.894], [3.787, 6.069, 12.337], [1.162, 0.516, 15.349], [3.524, 8.442, 16.651], [7.838, 6.816, 15.248], [3.602, 0.374, 11.285], [5.827, 0.489, 12.591]]}, "structure_after_r2SCAN": {"cell_angstrom": [10.5, 10.5, 29.0], "elements": "O O O O O O O O O Si O O Si Si O Si Si Si O O O O O O O Si O O O O O Si O O O O O O O O O O Si Si Si O Si O O O Si O O O Si Si O O Si Si Si O Si O Si Si O O Si O Si Si O Hf O O Hf Hf Hf O O Hf Hf O O O O Hf O O O O Hf Hf Hf Hf Hf O O O O Hf Hf O O O Hf O Hf O O O Hf Hf O O Hf O O Hf O Hf O O O Hf Hf O O O O O O Hf O O O O O O O O O O Ba Sr Ba O Sr O O Ba Sr O Sr O Ba O O O", "tags": "0110111011010100010100100010011100100001110011011111110100010000010011112111221212211112112211111122211222221222112122222212122111112212221211111111111111111111", "positions_angstrom": [[2.528, 2.356, 7.564], [3.782, 10.127, 14.48], [4.436, 6.733, 15.07], [9.384, 2.866, 5.291], [4.176, 2.575, 12.786], [1.96, 6.381, 10.636], [0.734, 0.963, 12.22], [5.701, 1.542, 7.949], [5.6, 1.93, 10.581], [3.769, 9.433, 10.843], [9.777, 0.232, 5.56], [3.992, 8.733, 12.322], [1.121, 2.605, 8.338], [0.9, 6.029, 14.265], [4.651, 5.591, 5.021], [5.046, 5.304, 8.175], [5.757, 1.38, 6.336], [9.28, 9.143, 9.509], [10.267, 6.33, 7.376], [1.704, 7.321, 13.752], [6.161, 8.542, 7.678], [0.676, 4.146, 8.181], [6.093, 8.59, 13.953], [8.3, 8.687, 6.009], [2.06, 7.514, 8.162], [2.782, 2.344, 5.945], [2.354, 8.968, 10.259], [6.246, 7.569, 5.235], [6.214, 5.723, 7.143], [-0.083, 8.01, 9.849], [9.572, 10.448, 10.439], [1.568, 7.609, 9.756], [2.756, 3.814, 5.257], [6.211, 10.37, 5.862], [9.563, 2.569, 11.009], [10.495, 1.789, 7.496], [9.468, 9.701, 8.015], [2.093, 6.323, 5.852], [4.251, 1.66, 5.723], [5.115, 9.078, 10.003], [1.124, 1.838, 9.755], [7.736, 8.386, 9.743], [6.706, 8.83, 6.181], [8.045, 3.649, 5.877], [4.917, 9.59, 13.453], [7.645, 2.766, 9.31], [3.29, 5.213, 5.84], [2.285, 1.219, 16.095], [0.787, 6.046, 15.896], [5.375, 6.602, 9.262], [4.713, 1.436, 11.818], [5.348, 3.986, 9.029], [5.921, 6.09, 13.028], [-0.014, 2.238, 16.791], [1.117, 7.121, 6.89], [8.458, 3.599, 10.455], [1.428, 1.684, 5.296], [7.371, 4.934, 5.049], [9.78, 4.975, 8.142], [0.014, 1.276, 10.844], [6.162, 5.963, 5.538], [6.855, 2.518, 5.9], [9.676, 9.382, 6.444], [8.59, 4.231, 7.317], [10.389, 1.69, 5.864], [6.12, 8.098, 9.198], [3.717, 4.89, 7.37], [0.492, 8.458, 6.199], [5.873, 6.938, 14.418], [9.163, 4.937, 9.668], [6.057, 2.539, 9.187], [0.727, 0.805, 16.502], [2.273, 8.563, 23.947], [9.13, 6.078, 15.95], [3.804, 7.935, 18.814], [5.527, 2.262, 19.813], [0.524, 2.162, 23.516], [0.524, 7.412, 23.514], [9.074, 3.38, 17.792], [5.776, 6.122, 23.883], [5.437, 9.331, 16.628], [2.273, 4.748, 22.416], [4.024, 7.411, 23.515], [-1.1, -0.316, 20.228], [9.244, 4.871, 20.377], [9.773, 6.174, 13.966], [5.789, 4.906, 20.3], [9.277, -0.502, 22.416], [7.468, 4.817, 18.2], [6.15, 7.336, 19.425], [9.272, 3.313, 23.94], [4.023, 8.878, 22.127], [0.626, 1.026, 19.831], [3.806, 1.151, 19.875], [4.174, 6.225, 19.736], [-0.841, 8.79, 18.57], [5.767, 3.6, 18.377], [4.316, 5.064, 18.164], [9.275, 6.124, 23.883], [2.275, 0.873, 23.889], [0.524, 3.627, 22.125], [5.499, 9.058, 18.6], [4.547, 0.721, 16.217], [7.526, 8.882, 22.123], [0.526, 0.9, 21.935], [7.527, 6.153, 21.929], [7.524, 2.16, 23.509], [9.275, 8.565, 23.94], [7.6, 0.94, 19.647], [5.771, 3.311, 23.936], [4.021, 0.899, 21.929], [5.775, 0.872, 23.88], [7.565, 5.992, 19.856], [0.355, 6.06, 19.718], [4.024, 6.15, 21.931], [0.518, -0.014, 17.962], [4.022, 2.161, 23.51], [7.523, 3.63, 22.122], [7.53, 0.902, 21.927], [9.273, 4.747, 22.414], [0.526, 6.149, 21.931], [5.774, -0.505, 22.414], [5.786, -0.266, 20.26], [2.274, 3.314, 23.942], [9.077, 7.905, 16.882], [5.773, 4.747, 22.414], [2.274, -0.504, 22.42], [9.068, 7.352, 19.779], [7.636, 9.89, 18.342], [0.832, 7.686, 18.662], [6.179, 1.076, 15.226], [2.25, -0.172, 20.356], [0.527, 8.876, 22.123], [7.525, 7.414, 23.511], [7.367, 2.2, 18.026], [2.274, 6.122, 23.886], [9.274, 0.872, 23.886], [4.021, 3.628, 22.12], [2.267, 5.391, 20.101], [5.774, 8.563, 23.94], [4.142, 0.198, 18.197], [2.183, 2.252, 19.389], [-1.068, 2.13, 19.484], [-0.15, 4.954, 18.069], [8.194, 6.542, 11.968], [7.678, 9.737, 15.774], [2.239, 3.896, 17.22], [7.641, 4.157, 11.686], [1.461, 9.581, 13.448], [1.657, 4.702, 13.748], [8.645, 4.143, 15.928], [6.652, 3.413, 14.208], [1.924, 2.432, 13.684], [4.708, 2.689, 16.909], [3.454, 6.032, 12.534], [0.103, -0.105, 15.333], [2.644, 7.971, 16.575], [7.278, 6.639, 15.199], [3.541, 0.507, 11.132], [5.613, 0.293, 12.598]]}, "run_times": ["melt and quench of 2 cells with the learned potential PET-MAD, 64 runs (160 atoms): 2,020 to 5,320 s each on 4 vCPUs (AMD EPYC, Intel Xeon).", "r²SCAN relaxation, 127 runs (160 atoms): 115 to 1,219 s each on 16 vCPUs (AMD EPYC, Intel Xeon).", "HSE06 single point, 4 runs (160 atoms): 393 to 486 s each on 16 vCPUs (AMD EPYC)."]}